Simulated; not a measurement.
{"step": "Mo(C6H6)* → Mo* + C6H6*", "abbreviations": {"C6H6": "benzene, C6H6"}, "face": "Mo(111)", "about": "Part of a network of reactions for the thermal atomic layer deposition of Mo on itself. The slab was cut from the crystal at rev-vdW-DF2's lattice (a = 3.149 Å), and is 9.7 Å thick, with its lowest 50% of atoms held. In rev-vdW-DF2 its surface energy is 8% above that of the lowest face that was tried, (110). In rev-vdW-DF2's tests of this slab with Cl, CO and an adatom, a finer k-mesh than the energies' moved an energy of adsorption by up to 0.03 eV (1.5%), a wider cell (where the site was the same) by 0.010 eV (0.6%), and more held layers by 0.06 eV (3.7%), where the percentages are of those energies' mean size.", "method": "Plane-wave PAW DFT in our DFT code. rev-vdW-DF2 made the structures and vibrations, from starts that learned potentials proposed, and r²SCAN+rVV10, optB88-vdW and RPBE are single points on those structures. optB88-vdW is close kin to rev-vdW-DF2, so their agreement shows little, and RPBE has no dispersion, so it binds large fragments too weakly. A star marks what is adsorbed. Each fragment is alone in its cell on a clean face, where a film that grows is crowded and rough. Energies are electronic, with no zero-point energy unless they say so. The slab is Mo84, with its lowest 42 atoms held, in a cell of 1.20 nm² by 25 Å, with a dipole correction. Its k-mesh is 2×2 shifted for structures and 3×3 shifted for energies, which are extrapolated from a Gaussian smearing of 0.2 eV. Each energy had a search for lower electronic states. rev-vdW-DF2's also tested for a magnet, and the other methods have spin only where it found one. Wavenumbers are with the slab held still, so by the reduced mass the stretch of a bond to one of its atoms is too low, by up to about half where that atom is much the lighter. Reactants and products are each at their lowest found, and apart, from runs that aren't among those timed here. Atoms count as bonded within 1.22 times the sum of their covalent radii plus 0.1 Å, and hollows of different stacking aren't told apart.", "search": "The learned potential PET-MAD began 32 scans, and refined the lowest, which it also tried at 24 other places. Another learned potential climbed from 32 copies of the lowest tops. DFT tried 3 of the lowest paths, and a lower one may exist. Moves between sites and conformers are taken to be faster than the step. One calculator jumped between all these structures, which is the likely cause of any warning on its trajectory's energy.", "known_errors": ["Against 15 barriers of small molecules on Ru, Rh, Ir and NiAl, derived from measurements (three are those of functionals that match molecular beams, one of them RPBE), the mean absolute error was 0.41 eV (46% of the mean size) in rev-vdW-DF2, 0.50 (55%) in r²SCAN+rVV10, 0.35 (39%) in optB88-vdW and 0.16 (18%) in RPBE. On average rev-vdW-DF2 put the 7 from the gas 0.56 eV (77%) too low, the 5 splittings on the surface 0.29 eV (31%) too low and the 3 recombinations 0.28 eV (22%) too high. In rev-vdW-DF2, 29 differences between them of over 0.2 eV (0.87 on average) were 58% off, and 86% had the right sign. So rev-vdW-DF2 missed our pass mark (0.2 eV and 25%, with differences under 50% off and 85% right in sign). RPBE met it. Trends between faces are barely tested. No measured case had a halogen, a precursor or a large ligand, or was on Mo or a silicide.", "In all 26 whole reactions that were checked against tabulated enthalpies (of metal halides, carbonyls and RuO₄), all four methods put the way from the gaseous precursor to the film too far uphill, by a mean 1.6 to 1.9 eV a molecule (47% to 57% of the mean size). Their spread doesn't show this error, and how it's shared among the steps is unknown.", "A random 162 steps were searched again on PET-MAD alone, about three times as hard and from another seed. In rev-vdW-DF2 its top was over 0.1 eV lower (about 14% of a typical barrier) in 24, and that much higher in 11. Only 10 of the lower ones were converged saddles that lead to the products, and those were at most 0.5 eV lower.", "As a test of the program alone, VASP made r²SCAN+rVV10 single points on the same structures for 1099 steps of smaller fragments without spin. Its barriers differed from our DFT code's by a mean 0.004 eV (0.6% of their mean size), and by at most 0.03."], "outcome": "The top is a saddle that was converged on DFT's forces, with a negative curvature along its mode. DFT relaxations from its two sides gave the structures before and after it. Those could stop at 0.05 eV/Å, so either may be a shelf and no true minimum. The Mo–C distance is already 2.83 Å in the minimum before this saddle, which is past what counts as a bond. ", "top_above_the_reactants_eV": {"rev-vdW-DF2": 0.93, "r²SCAN+rVV10": 0.95, "optB88-vdW": 0.97, "RPBE": 1.34, "range": "0.41 eV, 39% of their mean size (0.04 eV without RPBE)"}, "reaction_energy_eV": {"rev-vdW-DF2": 0.44, "r²SCAN+rVV10": 0.46, "optB88-vdW": 0.49, "RPBE": 0.84, "range": "0.40 eV, 72% of their mean size (0.05 eV without RPBE)", "signs": "agree"}, "rates": {"about": "By transition-state theory, at kT/h over the highest in free energy of the top and the two sides, with no tunnelling, diffusion or count of equivalent paths. Where two fragments meet, a constant is per site, and is to be multiplied by both coverages. The adsorbate's atoms vibrate harmonically on a rigid slab, with imaginary modes and those under 50 cm⁻¹ raised to that, which understates the entropy of what is loosely bound.", "°C": [200, 300, 400], "forward": {"rev-vdW-DF2_zero_point_change_to_the_top_eV": -0.16, "rev-vdW-DF2_prefactor_over_the_top_at_300_°C_per_s": "1.3e+12", "log10_rate_constant_per_s": {"rev-vdW-DF2": [3.8, 5.3, 6.4], "r²SCAN+rVV10": [3.6, 5.1, 6.2], "optB88-vdW": [3.4, 5.0, 6.1], "RPBE": [-0.6, 1.7, 3.3], "range": [4.4, 3.6, 3.1], "range_without_RPBE": [0.4, 0.3, 0.3]}}, "backward": {"rev-vdW-DF2_zero_point_change_to_the_top_eV": -0.02, "rev-vdW-DF2_prefactor_over_the_top_at_300_°C_per_s": "5.3e+12", "log10_rate_constant_per_s": {"rev-vdW-DF2": [7.7, 8.6, 9.2], "r²SCAN+rVV10": [7.6, 8.5, 9.2], "optB88-vdW": [7.9, 8.7, 9.3], "RPBE": [7.6, 8.5, 9.1], "range": [0.3, 0.2, 0.2], "range_without_RPBE": [0.3, 0.2, 0.1]}}}, "in_rev-vdW-DF2": {"apart": {"Mo(C6H6)*": "Mo to 7 Mo", "Mo*": "Mo to 7 Mo", "C6H6*": "C to 1 Mo (×6)"}, "along_the_path": {"before": {"eV_against_the_top_on_the_structures_mesh": 0.0, "parting_Mo1–C2_Å": 2.83, "bonded": "Mo to 7 Mo; C to 1 Mo (×4); C to 2 Mo"}, "top": {"eV_against_the_top_on_the_structures_mesh": 0.0, "parting_Mo1–C2_Å": 2.78, "bonded": "Mo to 7 Mo; C to 1 Mo (×5); C to 2 Mo"}, "after": {"eV_against_the_top_on_the_structures_mesh": -0.4, "parting_Mo1–C2_Å": 3.18, "bonded": "Mo to 7 Mo; C to 1 Mo (×6)"}}, "at_the_top": {"bonds_to_the_slab_Å": {"Mo1–Mo(s)": [2.42, 2.64, 2.65, 2.74, 2.99, 3.02, 3.05], "C2–Mo(s)": [2.43], "C4–Mo(s)": [2.33], "C6–Mo(s)": [2.65], "C8–Mo(s)": [2.29], "C10–Mo(s)": [2.53, 2.68], "C12–Mo(s)": [2.19]}, "own_bonds_Å": {"C2–C4": 1.49, "C4–C6": 1.44, "C6–C8": 1.45, "C8–C10": 1.49, "C2–C12": 1.44, "C10–C12": 1.45}, "bader_charge_e": -1.14, "bader_charges_e": {"Mo1": -0.06, "C2": -0.22, "C4": -0.23, "C6": -0.14, "C8": -0.21, "C10": -0.2, "C12": -0.19}, "work_function_eV": {"clean": 4.27, "with_it": 3.81}, "d_band_centre_of_the_bonded_atoms_when_clean_eV": -0.16, "largest_move_of_a_slab_atom_Å": 0.16, "wavenumbers_cm-1": "28 93 114 125 156 182 200 207 260 346 470 524 548 560 624 649 677 780 792 818 840 902 916 976 1063 1077 1114 1253 1266 1309 1314 1347 1372 2851 2882 2915 3030 3052 3061", "structure_Å": "Mo1 0.00 0.00 0.87; C2 2.34 1.02 1.97; H3 1.37 1.15 2.49; C4 3.11 2.29 1.81; H5 2.65 3.15 2.33; C6 4.55 2.21 1.91; H7 5.07 3.06 2.36; C8 5.26 0.95 1.86; H9 6.12 0.91 2.55; C10 4.44 -0.29 1.84; H11 4.96 -1.19 2.21; C12 3.06 -0.19 2.25; H13 2.59 -0.99 2.83; Mo(s) 0.07 -0.04 -1.55; Mo(s) 1.80 1.92 -0.62; Mo(s) -2.53 0.45 -0.68; Mo(s) 0.92 -2.47 -0.67; Mo(s) -0.82 2.38 0.06; Mo(s) 2.59 -0.57 0.15; Mo(s) -1.64 -1.93 0.08; Mo(s) 3.46 3.77 0.05; Mo(s) 6.67 0.98 0.06; Mo(s) 5.08 -1.00 -0.66"}}, "doubts": ["Some of these results are doubtful; see the notes after them."], "notes_on_the_results": {"doubts": ["On a rigid slab the saddle has no imaginary mode, so its lowest one is left out of the rates."]}, "run_times": ["a search for a fragment's poses with the learned potential PET-MAD (97 atoms): 901 s on 16 vCPUs (Intel Xeon).", "a search for a step's saddles with the learned potential PET-MAD (97 atoms): 1,312 s on 16 vCPUs (Intel Xeon).", "rev-vdW-DF2 search for a saddle and its ends in our DFT code, with the learned potential PET-MAD choosing the steps, 3 runs (97 atoms): 764 to 1,426 s each on 16 vCPUs (AMD EPYC, Intel Xeon).", "rev-vdW-DF2 relaxation of a slab in our DFT code (84 atoms): 71 s on 16 vCPUs (Intel Xeon).", "rev-vdW-DF2 single point on a slab in our DFT code, with a search for lower electronic states, 3 runs (84 to 97 atoms): 55 to 929 s each on 16 vCPUs (AMD EPYC, Intel Xeon).", "r²SCAN+rVV10 single point on a slab in our DFT code, with a search for lower electronic states, 2 runs (84 to 97 atoms): 183 to 250 s each on 16 vCPUs (AMD EPYC).", "optB88-vdW single point on a slab in our DFT code, with a search for lower electronic states, 2 runs (84 to 97 atoms): 81 to 129 s each on 16 vCPUs (Intel Xeon).", "RPBE single point on a slab in our DFT code, with a search for lower electronic states, 2 runs (84 to 97 atoms): 75 to 168 s each on 16 vCPUs (AMD EPYC, Intel Xeon).", "searches for saddles and their ends with a learned potential, and not DFT (97 atoms): 12 s on one shared H100.", "rev-vdW-DF2 force constants of an adsorbate by finite differences in our DFT code, 3 runs (97 atoms): 592 to 1,445 s each on 16 vCPUs (AMD EPYC, Intel Xeon)."]}